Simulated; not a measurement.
{"formula": "Zn4SeS3", "space_group": "P-43m", "property": "a dopant's or impurity's charge states, levels and formation energy", "of": {"defect": "H on Se's site"}, "series": ["Guests on Se's site in Zn4SeS3 (P-43m)", "H on Se's site in different crystals"], "results": {"r²SCAN": {"method": {"name": "r²SCAN supercell at one k-point, searched from several starting structures in PBEsol, corrected for its size, and set against HSE06's band edges, with the energies of the states that are stable or nearly so from a larger supercell of 96 atoms", "program": "VASP 6.6.1 for the supercells and the alignment of the band edges, and our DFT code for the host's permittivities, gap in HSE06 and competing phases, with our own scripts for the search, the relaxations and the size correction", "known_error": "As it's run here, 16 levels of single donors were 0.12 eV from measured ones on average, or 39% of their mean depth. It gave no value for 4 more, which may be the harder ones. The tests of the method as it's run here weren't blind: the calculation, and our rules for which values count, were refined after results on those cases had been seen, though nothing was fitted to them. With earlier builds and no larger supercell, a blind test missed our pass mark on 20 donors, whose depths were 0.15 eV from measured ones on average (75% of the mean depth). Formation energies were checked only for 8 interstitial 3d metals in Si, and were 0.43 eV (16%) from measured ones on average, and mostly too low.", "formation_energies": "They are VASP's, all shifted by under 0.01 eV, which is our DFT code's difference from it on single points at a charge of +1, each with its own elements. That is because VASP's PAW files here are lighter."}, "values": {"host_band_gap_in_HSE06_eV": 3.03, "stable_charges": [1, -1], "transition_levels": [{"charges": "+1/-1", "above_valence_band_eV": 2.23, "below_conduction_band_eV": 0.8}], "formation_energy_with_fermi_level_at_valence_band_top_eV": {"+1": 0.56, "0": 3.17, "-1": 5.03, "-2": 8.76}, "formation_energy_with_fermi_level_in_mid_gap_eV": 2.08, "growth_for_these_energies": {"favours_the_defect": "most", "chemical_potentials_from_elements_at_0_K_eV": {"H": -0.71, "Se": -1.7}, "in_equilibrium_with": ["the phases into which the crystal would decompose, in its place", "H₂ gas at 1000 K and 1 bar", "elemental Zn", "solid ZnSe from the Materials Project"]}}, "bader_charges": {"method": "Bader's partition of r²SCAN's density in our DFT code, on VASP's structures and spins, in units of e. They are usually much smaller than formal charges.", "by_the_cell's_charge": {"+1": {"guest": -0.46, "atom_that_it_replaces": -0.84, "nearest_neighbours": [{"element": "Zn", "count": 2, "mean_charge": 0.96, "in_the_perfect_crystal": 0.93}]}, "−1": {"atom_that_it_replaces": -0.84, "nearest_neighbours": [{"element": "Zn", "count": 2, "mean_charge": 0.94, "in_the_perfect_crystal": 0.93}]}}}, "second_code": {"method": "Our DFT code repeated the stable states in r²SCAN as single points on VASP's structures and spins, with its own PAW files and its own energies of the elements. It then searched each for a lower electronic state, with the spin free and the atoms held. The structures, the band edges, any change in a larger supercell and any hydrogen-like estimate are taken from the first calculation, so those aren't checked.", "levels_above_valence_band": {"(+1/−1)": {"VASP_eV": 2.23, "dft_eV": 2.24, "difference_as_percent_of_the_gap": 0.2}}, "formation_energy_from_the_elements_in_mid_gap": {"VASP_eV": 3.08, "dft_eV": 3.07, "difference_as_percent": -0.1}, "search_by_charge": {"+1": "It found no state more than 0.05 eV lower.", "−1": "It found no state more than 0.05 eV lower."}}, "g0w0": {"method": "Our DFT code ran G₀W₀ from r²SCAN, without spin–orbit coupling, on the host's own cell, with a k-mesh of 3×3×3, and on the defect's closed shells, with the supercell's 48 sites and one k-point. A closed shell's quasiparticle gives the level with the atoms held, and our own code corrects that for the cell's size, taking its charge as a point. VASP's energy of the relaxation that follows is added where an electron leaves, and subtracted where one arrives. A level that takes several electrons at once is the mean of its steps. These levels weren't converged in the cell's size or checked against measurements, and a d or f level can depend strongly on the functional from which G₀W₀ starts.", "host's_gap_eV": 3.4, "levels": {"(+1/−1)": {"r²SCAN's_level_as_percent_of_HSE06's_gap": 74, "G₀W₀'s_level_above_its_valence_band_eV": 2.57, "as_percent_of_its_gap": 76, "steps": [{"from_charge": 1, "to_charge": 0, "G₀W₀'s_level_with_the_atoms_held_eV": 3.97, "r²SCAN's_relaxation_energy_eV": 0.95, "change_in_a_larger_supercell_eV": 0.01}, {"from_charge": -1, "to_charge": 0, "G₀W₀'s_level_with_the_atoms_held_eV": 1.45, "r²SCAN's_relaxation_energy_eV": 0.67}]}}}}, "HSE06": {"method": {"name": "HSE06 supercell at one k-point, with the atoms relaxed from where r²SCAN left them after a search in PBEsol, and corrected for its size, with r²SCAN's changes of energy in a larger supercell of 96 atoms", "program": "Our DFT code, after the semilocal runs in VASP 6.6.1, with our own scripts for the search, the relaxations and the size correction", "known_error": "As it's run here, 19 levels of single donors were 0.10 eV from measured ones on average, or 32% of their mean depth. It gave no value for 1 more, which may be the harder ones. The tests of the method as it's run here weren't blind: the calculation, and our rules for which values count, were refined after results on those cases had been seen, though nothing was fitted to them. With an earlier build of VASP, no larger supercell and the atoms held, a blind test missed our pass mark on 20 donors, whose depths were 0.13 eV from measured ones on average (59% of the mean depth)."}, "values": {"host_band_gap_eV": 3.03, "stable_charges": [1, -1], "transition_levels": [{"charges": "+1/-1", "above_valence_band_eV": 2.33, "below_conduction_band_eV": 0.71}]}}, "DD-RSH-CAM": {"method": {"name": "DD-RSH-CAM supercell at one k-point, with the atoms relaxed from where r²SCAN left them after a search in PBEsol, and corrected for its size, with r²SCAN's changes of energy in a larger supercell of 96 atoms", "program": "Our DFT code, after the semilocal runs in VASP 6.6.1, with our own scripts for the search, the relaxations and the size correction", "known_error": "As it's run here, 20 levels of single donors were 0.15 eV from measured ones on average, or 50% of their mean depth, and mostly too deep. The tests of the method as it's run here weren't blind: the calculation, and our rules for which values count, were refined after results on those cases had been seen, though nothing was fitted to them. With an earlier build of VASP, no larger supercell and the atoms held, a blind test missed our pass mark on 17 donors, whose depths were 0.19 eV from measured ones on average (79% of the mean depth)."}, "values": {"host_band_gap_eV": 3.71, "stable_charges": [1, -1], "transition_levels": [{"charges": "+1/-1", "above_valence_band_eV": 2.75, "below_conduction_band_eV": 0.96}]}}}, "formation_energy_from_the_elements_in_mid_gap": {"about": "The guest comes from its element at 0 K, and any atom that it replaces returns to its own, so no compound limits their chemical potentials. The Fermi level is in the middle of HSE06's gap, and each method has its own lowest charge there. The elements have r²SCAN's structures and magnetic orders in each method, but for weak moments and moves worth under 0.05 eV, and any change that r²SCAN found in a larger supercell is added in each. Unless it's noted otherwise, the r²SCAN and rev-vdW-DF2 values are VASP's, shifted by our DFT code's difference from it on single points in r²SCAN. The HSE06 value comes from the same code and supercells as its levels, with no dispersion forces. The rev-vdW-DF2 value comes from single points in VASP on r²SCAN's structures and spins, at each charge within 0.5 eV of the lowest in r²SCAN. HSE06's and rev-vdW-DF2's formation energies haven't been checked against measurements.", "r²SCAN": {"program": "VASP, shifted towards our DFT code", "charge": 1, "energy_eV": 3.07}, "HSE06": {"program": "our DFT code", "charge": 1, "energy_eV": 2.91, "by_charge_with_fermi_level_at_valence_band_top_eV": {"+1": 1.39, "−1": 6.05}}, "rev-vdW-DF2": {"program": "VASP, shifted towards our DFT code", "charge": 1, "energy_eV": 2.82}, "agreement": {"on_the_sign": "they agree", "spread_eV": 0.25, "spread_as_percent_of_the_mean_size": 9}}, "explaining_quantities": {"about": "These are for the first supercell, and the charges that came out stable, except those whose energy is only an estimate. Each functional relaxes from the last one's structure, and stops once it's predicted to gain under 8 meV more (16 in r²SCAN, after its first step), so distances may be a few hundredths of an Å off its own minimum, or still the last one's. One k-point can split bonds that should be equal, by as much as 6% for a soft centre in a narrow gap, and so a splitting of that size doesn't show a real distortion. A guest's move off its site may be false too. Orbitals are Kohn–Sham ones at the supercell's one k-point, which misses the band edges, and count from that functional's own valence-band top with no correction for the cell's charge, so they aren't transition levels. The nearest atoms needn't all be bonded.", "host_band_edges_on_r²SCAN's_structure_with_the_mean_potentials_aligned": {"r²SCAN": {"valence_band_top_eV": 0.0, "conduction_band_bottom_eV": 2.4}, "HSE06": {"valence_band_top_eV": -0.42, "conduction_band_bottom_eV": 2.62}}, "host_static_permittivity_in_r²SCAN_principal_values": [8.8, 8.8, 8.8], "r²SCAN": {"moments_and_shares": "within VASP's atomic spheres", "nearest_atoms_of_the_replaced_atom_Å": {"Zn": [2.42, 2.42, 2.42, 2.42]}, "by_charge": {"+1": {"no_atom_moved_in_this_functional": true, "nearest_atoms_Å": {"Zn": [1.78, 1.79], "S": [3.33, 3.34]}, "guest_off_its_site_Å": 0.78, "the_cell's_moment_μB": 0, "highest_filled_orbital": {"eV": -0.53, "percent_on_the_guest": 0}, "lowest_empty_orbital": {"eV": 3.15, "percent_on_the_guest": 1}}, "-1": {"no_atom_moved_in_this_functional": true, "nearest_atoms_Å": {"Zn": [1.71, 1.72, 2.94, 2.96]}, "guest_off_its_site_Å": 1.19, "largest_move_of_a_host_atom_Å": 0.8, "the_cell's_moment_μB": 0, "highest_filled_orbital": {"eV": 0.9, "percent_on_the_guest": 3}, "lowest_empty_orbital": {"eV": 3.23, "percent_on_the_guest": 1}}}}, "HSE06": {"moments_and_shares": "Hirshfeld's and Voronoi's, in our DFT code", "nearest_atoms_of_the_replaced_atom_Å": {"Zn": [2.42, 2.42, 2.42, 2.42]}, "by_charge": {"+1": {"nearest_atoms_Å": {"Zn": [1.78, 1.79, 3.3, 3.31]}, "guest_off_its_site_Å": 0.73, "largest_move_of_a_host_atom_Å": 0.4, "the_cell's_moment_μB": 0, "highest_filled_orbital": {"eV": -0.54, "percent_on_the_guest": 0}, "lowest_empty_orbital": {"eV": 3.84, "percent_on_the_guest": 11}}, "-1": {"nearest_atoms_Å": {"Zn": [1.69, 1.7, 2.97, 2.98]}, "guest_off_its_site_Å": 1.21, "largest_move_of_a_host_atom_Å": 0.79, "the_cell's_moment_μB": 0, "highest_filled_orbital": {"eV": 1.08, "percent_on_the_guest": 7}, "lowest_empty_orbital": {"eV": 3.93, "percent_on_the_guest": 8}}}}, "DD-RSH-CAM": {"moments_and_shares": "Hirshfeld's and Voronoi's, in our DFT code", "nearest_atoms_of_the_replaced_atom_Å": {"Zn": [2.42, 2.42, 2.42, 2.42]}, "by_charge": {"+1": {"nearest_atoms_Å": {"Zn": [1.81, 1.81, 3.15, 3.16]}, "guest_off_its_site_Å": 0.62, "largest_move_of_a_host_atom_Å": 0.34, "the_cell's_moment_μB": 0, "highest_filled_orbital": {"eV": -0.52, "percent_on_the_guest": 0}, "lowest_empty_orbital": {"eV": 4.41, "percent_on_the_guest": 13}}, "-1": {"nearest_atoms_Å": {"Zn": [1.69, 1.7, 2.94, 2.96]}, "guest_off_its_site_Å": 1.21, "largest_move_of_a_host_atom_Å": 0.77, "the_cell's_moment_μB": 0, "highest_filled_orbital": {"eV": 1.39, "percent_on_the_guest": 7}, "lowest_empty_orbital": {"eV": 4.63, "percent_on_the_guest": 8}}}}}, "structure": {"host": {"relaxed_in": "r²SCAN", "relaxed_by": "our DFT code", "cell": {"a": 5.459}, "sites": [["Zn", "4e", 0.2564, 0.2564, 0.2564], ["Se", "1a", 0, 0, 0], ["S", "3c", 0, 0.5, 0.5]], "starting_structure": "an ordered model of a disordered alloy, made by putting other elements into a structure from the Materials Project or the Crystallography Open Database and relaxing it with the learned potential PET-OMat"}, "defect_in_r²SCAN": {"supercell_vectors_Å": [[-5.459, -5.459, 5.459], [-5.459, 5.459, 5.459], [-5.459, 0.0, -10.918]], "the_16_nearest_atoms_from_the_guest_by_charge_Å": {"+1": [["Zn", -0.64, -1.17, 1.18], ["Zn", -0.64, 1.18, -1.18], ["S", -1.96, -0.01, -2.7], ["S", -1.95, 2.7, 0.03], ["S", -1.97, -2.7, 0.0], ["S", -1.96, 0.01, 2.71], ["Zn", 2.44, -1.63, -1.68], ["Zn", 2.45, 1.66, 1.63], ["S", 0.74, -2.59, 2.58], ["S", 0.73, 2.6, -2.59], ["Zn", -3.32, 1.4, 1.4], ["Zn", -3.32, -1.41, -1.41], ["S", 0.73, -2.71, -2.72], ["S", 0.78, 2.74, 2.72], ["Zn", -0.61, 1.37, 4.06], ["Zn", -0.6, 4.07, 1.34]], "-1": [["Zn", -0.35, 1.19, -1.18], ["Zn", -0.36, -1.19, 1.19], ["Zn", 2.67, 0.9, 0.83], ["Zn", 2.71, -0.83, -0.88], ["S", -1.59, -0.03, -2.74], ["S", -1.59, 2.74, 0.05], ["S", -1.61, 0.03, 2.73], ["S", -1.62, -2.75, -0.01], ["Zn", -2.93, -1.4, -1.41], ["Zn", -2.97, 1.53, 1.53], ["S", 1.19, -2.55, 2.51], ["S", 1.2, -2.55, -2.55], ["S", 1.29, 2.55, 2.51], ["S", 1.11, 2.58, -2.59], ["Zn", -0.16, 1.43, 3.96], ["Zn", -0.2, -4.01, -1.41]]}}}, "notes": {"on all the methods": ["Charges from +1 to −3 were calculated, in a supercell of 48 atoms whose images lie 9.5 Å apart. There, at one mean-value k-point, away from Γ, VASP relaxed 54 defect structures with PBEsol, and then, with r²SCAN, the best at each charge that the defect held. A relaxation stops, often at its first step in the second functional, once it is predicted to gain under 4 meV more in the first or 8 meV in the second (16 after its first step), and that gain is counted. One that runs out of steps may have up to 50 meV left. The size correction (after Kumagai and Oba) uses a static permittivity of 8.8. Of the structures in PBEsol, 28 began from random distortions, at charges of +1, 0 and −1. Where PBEsol left other forms near the best there, the lowest few were relaxed in r²SCAN too. Last, eight in PBEsol began from the best structure of a nearby charge. That stage found no clearly lower state that is counted.", "Only the nearest neighbours are listed, so longer bonds may be left out.", "Every value leaves out spin–orbit coupling, which in r²SCAN narrows the host's gap by 0.05 eV (2%).", "The host was relaxed with its symmetry kept. On a coarser k-mesh that both codes took, VASP's gap with the supercell's PAW files differs from our DFT code's in HSE06 by −0.020 eV (−0.7%), and in DD-RSH-CAM by −0.018 eV (−0.5%).", "DD-RSH-CAM's share of exact exchange comes from the electronic permittivity in r²SCAN, and wasn't made self-consistent. Fitted to the screening in the random-phase approximation on r²SCAN's bands, its inverse range is 1.28 Å⁻¹.", "The search can still miss a lower structure. In 91 settled defects of a random sample, twelve further random starting structures at each charge that they held lowered the least energy at some Fermi level by over 0.1 eV in 11, in r²SCAN's first supercell. The median of those falls was 0.4 eV (17% of the gap), and the largest 1.9 eV. Counting unstable charges too, 27 of 424 states fell by over 0.1 eV. This record's values include no such further random structures.", "To scale any error here, 0.1 eV is 3.3% of this crystal's gap in HSE06. The tests and other runs of ours that the methods' notes cite mostly used earlier builds of the programs."], "on r²SCAN": ["Aligned by the mean electrostatic potential, HSE06's valence-band top lies 0.42 eV below r²SCAN's, and its conduction-band bottom 0.22 eV above r²SCAN's, whose gap is 2.40 eV with the supercell's settings. Unless it is said below, a deep level stays put while those edges move, so its depth changes by that edge's shift.", "With r²SCAN, VASP also relaxed the states that are stable or nearly so in a larger supercell, of 96 atoms whose images lie 13.4 Å apart, and corrected them likewise. That changed their energies by −0.02 eV at +1, −0.01 eV at 0 and −0.01 eV at −1. The results include those changes, while the structures and the relaxation that follows a capture are the first cell's. Any other charge takes the change of the nearest one that was repeated. Counting from the valence-band top, the first cell alone gave (+1/−1) at 2.23 eV.", "The level (+1/−1) takes more than one electron at once (negative U), and there the charge 0 lies 0.37 eV higher.", "At a charge of +1, it has 2 Zn at 1.79 Å, where Se had 4 Zn at 2.42 Å (of which 2 Zn are now 3.38 Å away), and lies 0.8 Å off the site. At a charge of −1, it has 2 Zn at 1.71 Å, where Se had 4 Zn at 2.42 Å (of which 2 Zn are now 2.95 Å away), and lies 1.2 Å off the site, and 2 Zn atoms have moved 0.7 to 0.8 Å towards the defect's site.", "These energies put the crystal 8 meV per atom above its competing phases of other formulas, which is within the functional's error, so it is taken as level with them, which narrows the chemical potentials' range or fixes them.", "The atoms then move, by 5.5 amu^½ Å in mass-weighted distance, and give 0.67 eV to phonons, so the emission peaks at 1.20 eV. Of that relaxation, 0.11 eV is the correction for the cell's size, mostly for the ions' polarisation beyond it. The motion and its forces are only those within the cell. By the forces that set off that motion, the phonons' mean energy is 35 meV, and so the Huang–Rhys factor is 19. That makes the band 0.36 eV wide at half its height in the cold, and 0.47 eV at 300 K. The two states' parabolas cross 0.54 eV up, which is the classical barrier to capture without light. Any error in HSE06's gap passes into these energies. That isn't among the levels above, since the state at a charge of 0 misses being stable by 0.37 eV where it comes nearest. In that state, with one unpaired electron and 49% of the atoms' spin on two Zn, it has 2 Zn at 1.75 Å, where Se had 4 Zn at 2.42 Å (of which 2 Zn are now 2.96 to 3.00 Å away), and lies 1.0 Å off the site. Stiff modes rule the phonons' mean energy, so the Huang–Rhys factor is a lower bound. In our tests of an earlier version of this method in GaN, emission peaks were 0.15 to 0.9 eV too low, or 4 to 26% of its gap.", "With the Fermi level at the valence-band top, the formation energy is 12.19 eV at a charge of −3. By these runs that charge is never stable, and in a larger cell the defect may not keep it.", "H₂ is taken as no richer than at 1000 K and 1 bar, and all else is at 0 K. ", "HSE06 often makes so wide a gap too narrow, by a few tenths of an eV or, in the widest, by over 2 eV, so levels may lie further from one edge or both than is given, and one just inside the true gap may be missed. The edges' error also passes into the formation energies of charged states, and of those with a shallow or localised carrier.", "The chemical potentials rest on energies at 0 K in r²SCAN, by our DFT code, of the elements, the host and any competing phases, each relaxed within its symmetry and searched for lower magnetic states in small cells. Those phases were picked from lists of known and predicted crystals by earlier calculations and learned potentials' estimates, so one may have been missed. Unmeasured cells that seem to be only the host with a little of the guest weren't counted."], "on HSE06": ["Our DFT code then relaxed the perfect cell and six of the defect's structures in HSE06, on the same lattice. The perfect cell's atoms hardly moved. The valence-band top and the gap of 3.03 eV are HSE06's by our DFT code for the crystal's own cell, whose atoms were relaxed likewise, but on a k-mesh and with its symmetry kept. That hardly changed the gap.", "At each structure's end our DFT code searched for a lower electronic state, with the net spin free. The atoms were held in that search, so it can miss a state that is lower only once they have moved. For the states that count it found none more than 0.03 eV lower.", "With r²SCAN, VASP also relaxed the states that are stable or nearly so in a larger supercell, of 96 atoms whose images lie 13.4 Å apart, and corrected them likewise. That changed their energies by −0.02 eV at +1, −0.01 eV at 0 and −0.01 eV at −1. HSE06 wasn't run in that cell, and its energies at those charges are given the same changes. Any other charge takes the change of the nearest one that was repeated.", "As the Fermi level rises through the gap, the defect's charge goes from +1 to −1. (+1/−1) lies 2.33 eV above the valence-band top and 0.71 eV below the conduction-band bottom. It takes more than one electron at once (negative U), and there the charge 0 lies 0.35 eV higher.", "Counting from the valence-band top, the study from r²SCAN's energies, in the same gap, has (+1/−1) at 2.23 eV.", "At a charge of +1, it has 2 Zn at 1.79 Å, where Se had 4 Zn at 2.42 Å (of which 2 Zn are now 3.30 Å away), and lies 0.7 Å off the site. At a charge of −1, it has 2 Zn at 1.70 Å, where Se had 4 Zn at 2.42 Å (of which 2 Zn are now 2.98 Å away), and lies 1.2 Å off the site, and 2 Zn atoms have moved 0.7 to 0.8 Å towards the defect's site.", "The defect's own relaxation in HSE06 gained 0.01 eV at +1, 0.01 eV at 0, 0.01 eV at −1, 0.01 eV at −2 and 0.23 eV at −3.", "The following capture's numbers are only for information, and aren't settled, since one of its two states isn't counted as stable. At a charge of −1 the defect can capture a hole from the valence-band top, which frees 1.98 eV. The atoms then move, by 4.9 amu^½ Å in mass-weighted distance, and give 0.79 eV to phonons, so the emission peaks at 1.19 eV. Of that relaxation, 0.12 eV is the correction for the cell's size, mostly for the ions' polarisation beyond it. The motion and its forces are only those within the cell. By the forces that set off that motion, the phonons' mean energy is 39 meV, and so the Huang–Rhys factor is 20. That makes the band 0.41 eV wide at half its height in the cold, and 0.52 eV at 300 K. The two states' parabolas cross 0.45 eV up, which is the classical barrier to capture without light. Any error in HSE06's gap passes into these energies. This capture is at the level (0/−1), 1.98 eV above the valence-band top and 1.06 eV below the conduction-band bottom. That isn't among the levels above, since the state at a charge of 0 misses being stable by 0.35 eV where it comes nearest. In that state, with one unpaired electron and 55% of the atoms' spin on two Zn, it has 2 Zn at 1.74 Å, where Se had 4 Zn at 2.42 Å (of which 2 Zn are now 2.94 to 2.97 Å away), and lies 1.0 Å off the site.", "HSE06 often makes so wide a gap too narrow, by a few tenths of an eV or, in the widest, by over 2 eV, so levels may lie further from one edge or both than is given, and one just inside the true gap may be missed."], "on DD-RSH-CAM": ["Our DFT code then relaxed the perfect cell and six of the defect's structures in DD-RSH-CAM, on the same lattice. The perfect cell's atoms hardly moved. The valence-band top and the gap of 3.71 eV are DD-RSH-CAM's by our DFT code for the crystal's own cell, whose atoms were relaxed likewise, but on a k-mesh and with its symmetry kept. That widened the gap by 0.01 eV. DD-RSH-CAM's share of exact exchange falls from 100% at short range to 18% at long range, which is the inverse of the crystal's electronic permittivity, and is half way between at 0.4 Å.", "At each structure's end our DFT code searched for a lower electronic state, with the net spin free. The atoms were held in that search, so it can miss a state that is lower only once they have moved. For the states that count it found none more than 0.03 eV lower.", "With r²SCAN, VASP also relaxed the states that are stable or nearly so in a larger supercell, of 96 atoms whose images lie 13.4 Å apart, and corrected them likewise. That changed their energies by −0.02 eV at +1, −0.01 eV at 0 and −0.01 eV at −1. DD-RSH-CAM wasn't run in that cell, and its energies at those charges are given the same changes. Any other charge takes the change of the nearest one that was repeated.", "As the Fermi level rises through the gap, the defect's charge goes from +1 to −1. (+1/−1) lies 2.75 eV above the valence-band top and 0.96 eV below the conduction-band bottom. It takes more than one electron at once (negative U), and there the charge 0 lies 0.25 eV higher.", "Counting from the valence-band top, the study from r²SCAN's energies, in HSE06's gap of 3.0 eV, has (+1/−1) at 2.23 eV. That puts (+1/−1) 0.80 eV below HSE06's conduction-band bottom.", "At a charge of +1, it has 2 Zn at 1.81 Å, where Se had 4 Zn at 2.42 Å (of which 2 Zn are now 3.16 Å away), and lies 0.6 Å off the site. At a charge of −1, it has 2 Zn at 1.69 Å, where Se had 4 Zn at 2.42 Å (of which 2 Zn are now 2.95 Å away), and lies 1.2 Å off the site, and 2 Zn atoms have moved 0.7 to 0.8 Å towards the defect's site.", "The defect's own relaxation in DD-RSH-CAM gained 0.04 eV at +1, 0.03 eV at 0, 0.03 eV at −1, 0.05 eV at −2 and 0.26 eV at −3.", "The following capture's numbers are only for information, and aren't settled, since one of its two states isn't counted as stable. At a charge of −1 the defect can capture a hole from the valence-band top, which frees 2.50 eV. The atoms then move, by 4.4 amu^½ Å in mass-weighted distance, and give 0.81 eV to phonons, so the emission peaks at 1.68 eV. Of that relaxation, 0.12 eV is the correction for the cell's size, mostly for the ions' polarisation beyond it. The motion and its forces are only those within the cell. By the forces that set off that motion, the phonons' mean energy is 43 meV, and so the Huang–Rhys factor is 19. That makes the band 0.44 eV wide at half its height in the cold, and 0.53 eV at 300 K. The two states' parabolas cross 0.87 eV up, which is the classical barrier to capture without light. Any error in DD-RSH-CAM's gap passes into these energies. This capture is at the level (0/−1), 2.50 eV above the valence-band top and 1.21 eV below the conduction-band bottom. That isn't among the levels above, since the state at a charge of 0 misses being stable by 0.25 eV where it comes nearest. In that state, with one unpaired electron and 55% of the atoms' spin on two Zn, it has 2 Zn at 1.74 Å, where Se had 4 Zn at 2.42 Å (of which 2 Zn are now 2.87 to 2.90 Å away), and lies 0.9 Å off the site."]}, "run_times": ["HSE06 single point, with a search for lower states, in our DFT code, 2 runs (48 atoms): 316 to 424 s each on 8 vCPUs (Intel Xeon).", "HSE06 relaxation, with a search for lower states, in our DFT code, 8 runs (48 atoms): 227 to 1,386 s each on 8 vCPUs (AMD EPYC, Intel Xeon).", "HSE06 band edges of the host in our DFT code, 2 runs (8 atoms): 12 to 24 s each on 16 vCPUs (AMD EPYC, Intel Xeon).", "HSE06 relaxation of the host's own cell in our DFT code (8 atoms): 12 s on 8 vCPUs (AMD EPYC).", "DD-RSH-CAM single point, with a search for lower states, in our DFT code, 2 runs (48 atoms): 373 to 892 s each on 8 vCPUs (AMD EPYC, Intel Xeon).", "DD-RSH-CAM relaxation, with a search for lower states, in our DFT code, 8 runs (48 atoms): 210 to 2,735 s each on 8 vCPUs (AMD EPYC, Intel Xeon).", "DD-RSH-CAM band edges of the host in our DFT code, 2 runs (8 atoms): 18 to 31 s each on 16 vCPUs (AMD EPYC, Intel Xeon).", "DD-RSH-CAM relaxation of the host's own cell in our DFT code (8 atoms): 11 s on 8 vCPUs (AMD EPYC).", "HSE06 single point of a reference in our DFT code, 2 runs (2 to 3 atoms): 5 to 26 s each on 8 vCPUs (AMD EPYC).", "r²SCAN single point, with a search for lower states, in our DFT code, 3 runs (48 atoms): 51 to 104 s each on 8 vCPUs (Intel Xeon).", "r²SCAN single point of a reference in our DFT code, 2 runs (2 to 3 atoms): 4 s each on 8 vCPUs (AMD EPYC).", "G₀W₀ of the host in our DFT code (8 atoms): 8 s on 16 vCPUs (AMD EPYC).", "G₀W₀ of a doped supercell in our DFT code, 2 runs (48 atoms): 119 to 121 s each on 16 vCPUs (AMD EPYC)."]}